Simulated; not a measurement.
{"formula": "Gd(NO3)(OH)2", "space_group": "P2_1", "property": "magnetic ground state among collinear orders", "method": {"name": "r²SCAN+rVV10", "program": "dft", "known_error": "On compounds whose moments are Gd's in our tests, it told rightly whether a magnet has a net moment or is an antiferromagnet in 74 of 88, and gave a net moment to 14 of the 68 antiferromagnets. Its competing phases and elements may have used one too. Put on one zero, their energies agreed within 0.13 meV per atom in nine of ten, but about one magnetic run in fifty ended in another state."}, "notes": ["The moments are spins alone, and a site's is that within a sphere whose radius is about 0.4 of its atom's shortest bond.", "The gap in r²SCAN+rVV10 is typically 20 to 30% too narrow, by our tests."], "caution": "Some of these results are doubtful; see the notes after them.", "structure": {"cell": {"a": 6.245, "b": 3.71, "c": 7.663, "beta": 97}, "sites": [["Gd", "2a", 0.2362, 0, 0.4059], ["N", "2a", 0.28, 0.3772, 0.0686], ["H", "2a", 0.0999, 0.9968, 0.7613], ["H", "2a", 0.3337, 0.4795, 0.6909], ["O", "2a", 0.0229, 0.0049, 0.6437], ["O", "2a", 0.1546, 0.115, 0.0773], ["O", "2a", 0.3138, 0.5116, 0.9296], ["O", "2a", 0.3742, 0.4974, 0.2146], ["O", "2a", 0.3766, 0.4942, 0.574]], "relaxed_in": "r²SCAN+rVV10", "starting_structure": "a measured one from the Crystallography Open Database"}, "values": {"magnetic_order": "antiferromagnetic", "kind_of_order_is_decided_in_this_method": true, "net_moment_μB_per_formula_unit": 0.0, "site_moments_μB": {"Gd": [6.89, -6.89]}, "list_of_orders": [{"order": "the ground state's order (spins opposed in all of the Gd–Gd pairs at 3.71 Å, half at 3.90 Å, none at 6.24 Å and half at 6.81 Å)", "energy_meV_per_magnetic_atom": -1.0}, {"order": "spins opposed in all of the Gd–Gd pairs at 3.71 Å, half at 3.90 Å, all at 6.24 Å and half at 6.81 Å", "energy_meV_per_magnetic_atom": -1.0}, {"order": "spins opposed in none of the Gd–Gd pairs at 3.71 Å, all at 3.90 Å, none at 6.24 Å and all at 6.81 Å", "energy_meV_per_magnetic_atom": -0.6}, {"order": "spins opposed in none of the Gd–Gd pairs at 3.71 Å, all at 3.90 Å, none at 6.24 Å and none at 6.81 Å", "energy_meV_per_magnetic_atom": -0.6}, {"order": "parallel spins", "energy_meV_per_magnetic_atom": 0}]}, "ground_state": {"method": "r²SCAN+rVV10", "program": "dft", "energy_above_hull_meV_per_atom": 0}, "notes_on_the_results": {"notes": ["By their coarse meshes of k-points, the list's energies can be several meV off.", "Spins are opposed in all of the Gd–Gd pairs at 3.71 Å and in half at 3.90 Å. The spins form alternating (012) layers, 2.7 Å apart.", "This is the lowest state found from ten collinear starts. The list's distances and energies, per Gd, are from rougher runs with fewer k-points, on the structure relaxed from parallel spins. With the full k-points, and relaxed only where that promised a gain, this state lies 1.0 meV per Gd below parallel spins. Relaxing this order promised next to no gain, so its structure is the one to which the parallel start relaxed. The list leaves out further states, from −0.5 up."]}}